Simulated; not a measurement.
{"formula": "AgPt2O6", "space_group": "P-31m", "property": "magnetocrystalline anisotropy and orbital moments", "method": {"name": "r²SCAN with spin–orbit coupling, by second variation with a local stand-in for r²SCAN's exchange–correlation kernel in the spins' response", "program": "dft", "known_error": "On 20 ferromagnetic metals in our tests, given their measured structures and orders, it had the measured easy direction for 15 and the anisotropy constant within a factor of two for 10, but another order can reverse its sign."}, "notes": ["These values belong to the calculated collinear order, which may well not be the real one, and another order would have others.", "The finest k-mesh has 1,960 points, with 122 empty bands and a smearing of 0.1 eV.", "In the calculated order, spins are opposed in all of the Ag–Ag pairs at 4.50 Å and in none at 5.22 Å. The real crystal's pattern can be another.", "The remaining notes are on the crystal's structure and ground state.", "Without a U, r²SCAN can turn an insulating oxide or halide with moments into a metal.", "r²SCAN can give a metal moments that are too large, or that the real one lacks, and can choose the wrong order."], "structure": {"cell": {"a": 5.216, "c": 4.495}, "sites": [["Ag", "1a", 0, 0, 0], ["Pt", "2d", "1/3", "2/3", 0.5], ["O", "6k", 0.367, 0, 0.2613]], "relaxed_in": "r²SCAN", "starting_structure": "a calculated one from the Alexandria database"}, "values": {"anisotropy_constant_MJ_per_m3": null}, "ground_state": {"method": "r²SCAN", "program": "dft", "energy_above_hull_meV_per_atom": 107, "magnetic_order": "antiferromagnetic"}, "notes_on_the_results": {"notes": ["None of the figures below is given as a value, since it is an oxide or a halide that comes out as a metal, which is often false and then spoils the anisotropy.", "Spin–orbit coupling is added to the collinear state by second variation. In r²SCAN the spin moments within atomic spheres are Ag ±0.22, O ±0.11 μB.", "The easy axis comes out as c. Spins at right angles to it, along [1 −1 0], cost 0.96 meV per magnetic atom more, so K = 1.46 MJ/m³, to within about 0.15 from the k-points and their smearing.", "Orbital moments within atomic spheres, in second variation, with the spins along c and then along [1 −1 0], and positive where parallel to the atom's spin: Ag 0.028 and 0.024; O 0.002 and 0.004 μB."]}, "run_times": {"this_property": ["r²SCAN single point with force-theorem magnetic anisotropy, 2 runs (18 atoms, 245 k-points, spin-polarised): 41 s and 2.8 min (1,960-point k-mesh for the non-self-consistent bands) on 16 vCPUs (Intel Xeon).", "pymatgen, Ewald sums of magnetic dipoles: 1 s on 4 vCPUs (AMD EPYC).", "Together these used 55 vCPU-minutes."]}}